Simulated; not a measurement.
{"formula": "YNi2Cu4", "space_group": "I4/mmm", "property": "Bader charges", "method": {"name": "r²SCAN, with Bader's analysis of the density", "program": "our DFT code", "known_error": "In our tests on over 100 crystals, our DFT code's and VASP's mean charges of an element differed by 0.01 e in the median, and by about 0.3 e at most, in perchlorates, where our DFT code's match a calculation with all the electrons."}, "notes": ["A Bader charge is not an oxidation state: in a salt it's usually smaller, and in an alloy it also counts how the atoms share the space.", "Our own script averages the atoms' charges, and gives any maximum of the density on a bond between two like atoms of a non-metal or metalloid to those atoms.", "Electrons between the atoms, as in an electride, count as an atom's unless the density has a maximum there."], "structure": {"cell": {"a": 6.223, "c": 4.808}, "sites": [["Y", "2a", 0, 0, 0], ["Ni", "4d", 0, 0.5, 0.25], ["Cu", "8h", 0.3062, 0.3062, 0]], "relaxed_in": "r²SCAN", "starting_structure": "a calculated one from the Alexandria database"}, "values": {"mean_charges_e": {"Y": 1.69, "Ni": -0.21, "Cu": -0.32}, "mean_basin_volumes_Å3": {"Y": 13.7, "Ni": 12.8, "Cu": 13.4}}, "ground_state": {"method": "r²SCAN", "program": "our DFT code", "energy_above_hull_meV_per_atom": 69, "magnetic_order": "none"}, "run_times": {"this_property": ["Our DFT code, r²SCAN single point with Bader charges (7 atoms, 10×10×10 k-mesh): 30 s on 4 vCPUs (AMD EPYC)."]}}